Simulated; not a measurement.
{"formula": "Cs2GdYS4", "space_group": "P-3m1", "property": "band gap", "method": {"name": "HSE06, without phonons or spin–orbit coupling", "program": "dft", "known_error": "In our tests on 150 semiconductors to which it gave 1 to 4 eV, HSE06 missed the measured gap by 0.3 eV on average, and was up to about 1 eV too narrow in ionic ones."}, "notes": ["Whether the gap is direct is judged in the zone of the magnetic cell, which is twice as large as the crystal's primitive cell and folds its bands.", "HSE06 with spin–orbit coupling isn't set up here for magnets.", "The remaining notes are on the crystal's structure and ground state.", "r²SCAN+rVV10 can choose the wrong magnetic order, or give one to a crystal that really has none."], "values": {"band_gap_eV": 3.11, "gap_type": "direct", "least_direct_gap_eV": 3.11, "band_gap_with_spin_orbit_eV": null}, "structure": {"cell": {"a": 4.082, "c": 16.02}, "sites": [["Cs", "2d", "1/3", "2/3", 0.2508], ["Gd", "1a", 0, 0, 0], ["Y", "1b", 0, 0, 0.5], ["S", "2d", "1/3", "2/3", 0.5912], ["S", "2d", "1/3", "2/3", 0.907]], "relaxed_in": "r²SCAN+rVV10", "starting_structure": "a calculated one from the Open Quantum Materials Database"}, "ground_state": {"method": "r²SCAN+rVV10", "program": "dft", "energy_above_hull_meV_per_atom": 0, "band_gap_eV": 2.53, "magnetic_order": "antiferromagnetic"}, "run_times": {"this_property": ["HSE06 single point with band energies (16 atoms, 18 k-points, bands at 5 k-points, spin-polarised): 81 s on 16 vCPUs (Intel Xeon)."]}}